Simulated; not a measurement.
{"formula": "Ra2CrUO6", "space_group": "Fm-3m", "property": "refractive index and optical absorption", "method": {"name": "r²SCAN+U by independent particles, moved to HSE06's gap, without excitons, local fields, phonons or spin–orbit coupling", "program": "dft", "known_error": "We have no test on magnets, and in our tests on 54 other crystals with direct gaps over 1.2 eV, it missed the refractive index measured below the gap by 3% on average."}, "notes": ["In a magnet one shift for all transitions is crude, and those within an ion's own shell, which colour many such crystals, are missing. With uranium, spin–orbit coupling could lower the edge by anything from almost nothing to about 1.2 eV, and no value from this spectrum is corrected for that. If p, d or f levels of uranium form a band edge, spin–orbit coupling mixes them, which can brighten a weak or forbidden transition, though not one that parity forbids. r²SCAN+U misplaces the f levels of uranium, so the transitions from or to them are unreliable.", "Spin–orbit coupling, which is left out, splits a partly filled f shell, and may change the gap and this spectrum markedly.", "The onsets share the error of HSE06's gap. We have no test on such magnets, and in our tests on four magnetic dioxides of actinides HSE06 missed the measured gap by 0.3 eV on average.", "The remaining notes are on the crystal's structure and ground state.", "Nearly all the compounds of Ra from which the hull is built are copies of like elements' compounds, so a missing competing phase is likelier than usual.", "The ground state's moments on uranium are the spins alone, without the orbital moments that spin–orbit coupling brings. The real moments on uranium, and their order, may be quite different, or they may vanish.", "In our tests on oxides, the gap in r²SCAN with a U missed measured ones by 0.5 eV on average, and was about as often too wide as too narrow.", "With spin–orbit coupling a gap in r²SCAN+U is usually too narrow, so it needn't be nearer the real one than the gap without.", "r²SCAN+U can choose the wrong magnetic order, or give one to a crystal that really has none."], "caution": "The crystal's structure or ground state is in some doubt; see the notes after the results.", "structure": {"cell": {"a": 8.418}, "sites": [["Ra", "8c", 0.25, 0.25, 0.25], ["Cr", "4a", 0, 0, 0], ["U", "4b", 0.5, 0.5, 0.5], ["O", "24e", 0.2429, 0, 0]], "relaxed_in": "r²SCAN+U (U = 1 eV on Cr and 1 eV on uranium)", "starting_structure": "a guess, made by putting other elements into another crystal's structure, with its cell estimated from like compounds, by learned potentials and a fit to DFT's volumes"}, "values": {"refractive_index_at_long_wavelengths": 2.14, "electronic_permittivity": 4.58, "refractive_index_at_589_nm": 2.19, "abbe_number": 29, "onset_of_direct_absorption_at_1_per_μm_eV": 4.4, "onset_above_band_gap_eV": 0.51, "onset_of_direct_absorption_at_10_per_μm_eV": 4.57, "direct_absorption_at_589_nm_per_μm": 0, "efficiency_of_an_ideal_solar_cell_0.5_μm_thick_by_direct_absorption_percent": 0.0}, "ground_state": {"method": "r²SCAN+U", "program": "dft", "energy_above_hull_meV_per_atom": 0, "magnetic_order": "ferrimagnetic", "kind_of_order_is_decided_in_this_method": false}, "notes_on_the_results": {"notes": ["Every transition is moved up by 1.25 eV, which makes the least direct gap 3.93 eV, as in HSE06. The band gap in HSE06 is 3.90 eV, and without phonons nothing is absorbed between the two.", "The transition across r²SCAN+U's least direct gap, at L, is forbidden or nearly so: its Kane energy 2|p|²/m is under 0.01 eV. The first transition at that point whose mean Kane energy is 1 eV or more lies 1.58 eV higher.", "Direct absorption that is under 1 per μm, but can still matter in a thick piece, begins at the least direct gap of 3.93 eV.", "Up to 11 eV, the mean ε₂, smoothed by 0.1 eV, has peaks of 1.3 at 4.7 eV, 6.6 at 5.5 eV, 4.2 at 6.7 eV and 5.0 at 9.9 eV.", "The remaining notes are on the crystal's structure and ground state.", "The magnetic order is undecided, since the lowest states are too close to rank with confidence.", "The gap depends on the order: in r²SCAN+U and on the same k-points, another state, with opposed spins and no net moment, has a gap that is 0.30 eV narrower."]}, "run_times": {"this_property": ["HSE06 single point, 2 runs (10 atoms, 4×4×4 k-mesh, spin-polarised): 44 s each on 16 vCPUs (Intel Xeon).", "PBEsol+U single point, 2 runs (10 atoms, 16 k-points, spin-polarised): 8 to 10 s each on 4 vCPUs (Intel Xeon).", "PBEsol+U search for the lowest filling of the orbitals (10 atoms, 16 k-points, spin-polarised, light settings): 22 s on 4 vCPUs (Intel Xeon).", "r²SCAN+U single point with independent-particle optics, 2 runs (10 atoms, 432 k-points, spin-polarised): 65 s (1 k-point for the optics, 44 empty bands) and 13 min (59 empty bands, k·p interpolation between the k-points) on 4 vCPUs (Intel Xeon).", "Together these used 82 vCPU-minutes."]}}